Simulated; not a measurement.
{"formula": "C16H12O4Sn", "space_group": "P-42_1c", "property": "orbital make-up of the electronic states", "method": {"name": "r²SCAN+rVV10, with Löwdin's projections of the states", "program": "our DFT code", "known_error": "In our tests on 61 crystals, our DFT code and VASP agreed within 0.05 eV on a centre and 1 point on a share nine times in ten, but another choice of orbitals often changes a share by 10 to 60% of itself, and typically moves a centre by 0.1 eV, or by 0.3 for an early metal's d and 0.7 for a metal's p."}, "notes": ["Our DFT code projects the states on free atoms' orbitals, made orthogonal by Löwdin's method, and our own script averages over energy, so counts and shares are approximate.", "A shell's centre is the mean energy of the middle 80% of its filled states, over all its element's atoms, and its marks are the means around their 10% and 90% points. Its count includes its share of the bonds, so a formally empty shell has one too.", "What a shell has below the lowest energy that is counted, as in the 2s bands of N, O and F, is left out, so its count can be short.", "Energies are from the valence-band top, and states are counted down to −12 eV, or −17 for Sn 5s. A shell may have gaps between its marks, so its centre is a mean and needn't be a level. Weight in a distant band can pull a mark far out, and the centre too.", "The shares of the highest filled and the lowest empty state are means over any states that are degenerate with them. Those within 0.3 eV can differ, since a flatter band nearby can outweigh that state.", "The rest of the states lies in shells that aren't named, such as most elements' outer s, or in no orbital, as between the atoms.", "These states are calculated without spin–orbit coupling, which would split Sn 5p.", "The remaining notes are on the crystal's structure and ground state.", "In a crystal of molecules, the gap in r²SCAN+rVV10 was typically 35 to 45% narrower than by G₀W₀ in our tests."], "structure": {"cell": {"a": 10.832, "c": 6.128}, "sites": [["Sn", "2a", 0, 0, 0], ["H", "8e", 0.1092, 0.4136, 0.34], ["H", "8e", 0.1048, 0.6369, 0.5664], ["H", "8e", 0.1433, 0.1829, 0.5986], ["C", "8e", 0.0181, 0.8405, 0.1985], ["C", "8e", 0.0451, 0.3377, 0.3319], ["C", "8e", 0.0608, 0.6907, 0.4402], ["C", "8e", 0.1015, 0.8059, 0.3538], ["O", "8e", 0.0727, 0.2481, 0.1846]], "relaxed_in": "r²SCAN+rVV10", "starting_structure": "a measured one from the Crystallography Open Database"}, "values": {"filled_shells": {"Sn 5s": {"electrons_per_atom": 1.0, "centre_eV": -7.88, "lower_mark_eV": -11.6, "upper_mark_eV": -5.3}, "Sn 5p": {"electrons_per_atom": 1.7, "centre_eV": -3.13, "lower_mark_eV": -7.4, "upper_mark_eV": -2.3}, "H 1s": {"electrons_per_atom": 0.7, "centre_eV": -6.25, "lower_mark_eV": -9.4, "upper_mark_eV": -4.1}, "C 2p": {"electrons_per_atom": 2.8, "centre_eV": -4.2, "lower_mark_eV": -9.0, "upper_mark_eV": -0.2}, "O 2p": {"electrons_per_atom": 4.1, "centre_eV": -5.13, "lower_mark_eV": -9.2, "upper_mark_eV": -1.8}}, "shares_within_0.3_eV_of_the_valence_band_top_percent": {"C 2p": 98, "the rest": 2}, "shares_within_0.3_eV_of_the_conduction_band_bottom_percent": {"C 2p": 64, "O 2p": 14, "Sn 5p": 11, "the rest": 11}, "shares_of_the_highest_filled_state_percent": {"C 2p": 98, "the rest": 1}, "shares_of_the_lowest_empty_state_percent": {"C 2p": 60, "O 2p": 16, "Sn 5p": 12, "H 1s": 1, "the rest": 12}}, "ground_state": {"method": "r²SCAN+rVV10", "program": "our DFT code", "energy_above_hull_meV_per_atom": 417, "magnetic_order": "none"}, "run_times": {"this_property": ["Our DFT code, r²SCAN+rVV10 single point with density of states (66 atoms, 36 k-points, 225-point k-mesh for the density of states): 98 s on 16 vCPUs (Intel Xeon)."]}}